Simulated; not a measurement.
{"formula": "Cu2Mg2(PO4)2(OH)2·5H2O", "space_group": "C2/c", "property": "orbital make-up of the electronic states", "method": {"name": "r²SCAN+U+rVV10 (U = 3 eV on Cu), with Löwdin's projections of the states", "program": "our DFT code", "known_error": "In our tests on eleven compounds of Cr to Ni, VASP's U, which acts on other orbitals than our DFT code's, gave the d states 1 to 9 points more of the valence edge, in one made the lowest empty state another band's, and moved the d states' centre up by up to 0.4 eV and the anion's p down by up to 0.6 in the five where those were compared, while another choice of orbitals often changes a share by 10 to 60% of itself."}, "notes": ["Our DFT code projects the states on free atoms' orbitals, made orthogonal by Löwdin's method, and our own script averages over energy, so counts and shares are approximate.", "A shell's centre is the mean energy of the middle 80% of its filled states, over all its element's atoms, and its marks are the means around their 10% and 90% points. Its count includes its share of the bonds, so a formally empty shell has one too.", "What a shell has below the lowest energy that is counted, as in the 2s bands of N, O and F, is left out, so its count can be short.", "Energies are from the valence-band top, and states are counted down to −12 eV. A shell may have gaps between its marks, so its centre is a mean and needn't be a level. Weight in a distant band can pull a mark far out, and the centre too.", "The U lowers the filled states of the shell that it acts on and raises the empty ones, so these figures depend on its size.", "The shares of the highest filled and the lowest empty state are means over any states that are degenerate with them. Those within 0.3 eV can differ, since a flatter band nearby can outweigh that state.", "The rest of the states lies in shells that aren't named, such as most elements' outer s, or in no orbital, as between the atoms. Most metals' empty p shells aren't projected on, so their neighbours' counts and shares take in part of that weight.", "The remaining notes are on the crystal's structure and ground state.", "In our tests on ten oxides and oxychlorides of divalent Cu, the gap in r²SCAN with a U missed measured ones by 0.4 eV on average, and was from 1.0 too narrow to 0.4 too wide.", "r²SCAN+U+rVV10 can choose the wrong magnetic order, or give one to a crystal that really has none."], "caution": "The crystal's structure or ground state is in some doubt; see the notes after the results.", "structure": {"cell": {"a": 22.181, "b": 5.003, "c": 10.449, "beta": 100.06}, "sites": [["Cu", "8f", 0.2454, 0.1514, 0.3678], ["Mg", "8f", 0.1206, 0.1557, 0.4663], ["H", "8f", 0.0048, 0.2141, 0.067], ["H", "8f", 0.0198, 0.4461, 0.3588], ["H", "8f", 0.0369, 0.1922, 0.7681], ["H", "8f", 0.0942, 0.067, 0.1698], ["H", "8f", 0.1047, 0.3174, 0.0888], ["H", "8f", 0.2296, 0.1063, 0.0694], ["P", "8f", 0.1555, 0.3262, 0.7731], ["O", "4e", 0, 0.6968, 0.25], ["O", "8f", 0.033, 0.2868, 0.4114], ["O", "8f", 0.0864, 0.1347, 0.0797], ["O", "8f", 0.114, 0.1083, 0.8137], ["O", "8f", 0.1363, 0.3951, 0.6289], ["O", "8f", 0.1582, 0.4257, 0.3571], ["O", "8f", 0.2134, 0.053, 0.5224], ["O", "8f", 0.2231, 0.2056, 0.786]], "relaxed_in": "r²SCAN+U+rVV10 (U = 3 eV on Cu)", "starting_structure": "a calculated one from the Materials Project"}, "values": {"filled_shells": {"Cu 3d": {"electrons_per_atom": 9.2, "centre_eV": -2.98, "lower_mark_eV": -5.4, "upper_mark_eV": -1.2}, "H 1s": {"electrons_per_atom": 0.3, "centre_eV": -6.69, "lower_mark_eV": -7.8, "upper_mark_eV": -4.1}, "P 3p": {"electrons_per_atom": 1.1, "centre_eV": -4.93, "lower_mark_eV": -6.4, "upper_mark_eV": -2.3}, "O 2p": {"electrons_per_atom": 5.1, "centre_eV": -3.19, "lower_mark_eV": -6.9, "upper_mark_eV": -0.7}}, "shares_within_0.3_eV_of_the_valence_band_top_percent": {"O 2p": 78, "Cu 3d": 19, "the rest": 2}, "shares_within_0.3_eV_of_the_conduction_band_bottom_percent": {"Cu 3d": 68, "O 2p": 27, "the rest": 4}, "shares_of_the_highest_filled_state_percent": {"O 2p": 75, "Cu 3d": 22, "the rest": 2}, "shares_of_the_lowest_empty_state_percent": {"Cu 3d": 71, "O 2p": 23, "the rest": 5}}, "ground_state": {"method": "r²SCAN+U+rVV10", "program": "our DFT code", "energy_above_hull_meV_per_atom": 0, "magnetic_order": "antiferromagnetic"}, "notes_on_the_results": {"notes": ["The remaining notes are on the crystal's structure and ground state.", "The crystal's relaxation began in space group Cc with 66 atoms in the primitive cell, and ended within 0.03 Å of the higher symmetry of space group C2/c.", "The electrons with a U may settle in several states, and this is the lowest that a search found in this cell."]}, "run_times": {"this_property": ["Our DFT code, r²SCAN+U+rVV10 single point with density of states (66 atoms, 75 k-points, 864-point k-mesh for the density of states, spin-polarised): 31 min on 16 vCPUs (AMD EPYC)."]}}